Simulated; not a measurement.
{"material": "amorphous Al₂O₃ on SiGe", "family": "amorphous oxides melted in DFT on cubic channels", "design": {"channel": "SiGe", "host": "Al", "guest": null, "share": 0.3, "nitrogen": 0}, "what": "one periodic stack of amorphous Al₂O₃ and SiGe(001), with two interfaces", "formula": "Al58Ge44O103Si44", "method": "A stack is periodic, with two abrupt interfaces on SiGe(001), and has no native oxide, interlayer, hydrogen or fixed charge. The insulator has just enough extra anions to take the electrons of the faces' cut bonds. The channel is an unstrained, ordered cell of eight atoms, and not a random alloy. The insulator was first melted and quenched between the faces by the learned potential PET-MAD. It was melted again by Langevin dynamics in r²SCAN (420 eV, Γ point, steps of 3 fs, every mass set to 25 u), for 3.6 ps at 4500 K, and cooled over 8.1 ps. The channel was held as the potential had left it, and its outer three planes were freed below 1100 K. Then r²SCAN relaxed it for up to about eight steps at one k-point, with the channel's inner planes held, and lined up the two sides by the potentials at their atoms. The insulator's edges are medians over 6 cells of the glass alone, which PET-MAD quenched and r²SCAN relaxed. They are from PBE0 with 1/ε∞ of exact exchange, in one snapshot of PET-MAD's zero-point and 300 K vibrations. The channel's edges are HSE06's at r²SCAN's lattice, with the valence edge raised as spin–orbit coupling raises r²SCAN's. The code is our DFT code, but for the channel's lattice and spin–orbit shift and the glass's ε∞, which are VASP's.", "check_against_measurements": {"summary": "This method failed its check, on eight pairs whose measured values were already known, all by internal photoemission in one group. The insulator's conduction edge over the channel's valence edge was 0.46 eV off about its mean miss (root mean square), where 0.35 was asked. The same stacks gave about 0.6 without the DFT melt, and one value for every pair would give 0.22. The edge lay 0.4 eV too low on silicon, on average, with ZrO₂'s 0.9 eV too low, and 0.4 eV too high on Ge and GaAs. Barriers for holes weren't scored. The channel's gap, which the barrier for electrons subtracts, is unchecked, as are the density, the permittivity and the bonds.", "properties": {}}, "caveats": ["The channel's faces keep much of the shape that the potential gave them. In trials, about three quarters of silicon's bonds to the insulator outlasted the DFT melt, and a third of Ge's and GaAs's. A silica-rich glass may melt only in part, as half or more of a silica layer's bonds outlasted it too.", "A stack has a gap if r²SCAN gives it over 0.3 eV at its one k-point. The others are averaged in, and the mean is unsound if they are the majority.", "By our own rule, a cell is partly crystallised if its cations' strongest Bragg peak is over half a perfect crystal's. Glassy ones have 0.15 to 0.4 of it, and some lie between.", "The hybrid's gaps of these glasses can miss those of real films by about 2 eV either way. Silica's is 9.9 eV against a measured 8.9 (Afanas'ev and Stesmans, 2000)."], "this_stack": {"electron_barrier_ev": 2.887, "hole_barrier_ev": 3.482, "r2scan_gap_at_one_k_point_ev": 0.189}, "mean_of_all_stacks": {"electron_barrier_ev": 2.037, "hole_barrier_ev": 4.332, "percent_with_a_gap": 50.0}, "partly_crystallised": false, "strongest_bragg_peak_of_the_cations": 0.181, "mean_atom_of_the_channel_faces": {"bonds_to_insulator_anions": 1.938, "bonds_to_insulator_cations": 0.062, "bonds_along_the_face": 0.0, "share_with_under_four_bonds": 0.062}, "largest_force_left_ev_angstrom": 0.092, "without_the_dft_melt": {"electron_barrier_ev": 2.898, "hole_barrier_ev": 3.471}, "share_of_face_bonds_that_outlasted_the_dft_melt": 0.63, "share_of_insulator_bonds_that_outlasted_it": 0.11, "oxygen_oxygen_bonds": 0, "structure_from_learned_potential": {"lattice_angstrom": [[11.106, 0.0, 0.0], [0.0, 11.106, 0.0], [0.0, 0.0, 32.608]], "sites_fractional": [["Si", 0.996, 0.9849, 0.4325], ["Ge", 0.2777, 0.2762, 0.4273], ["Si", 0.9791, 0.4744, 0.4262], ["Ge", 0.2932, 0.7767, 0.4263], ["Si", 0.4955, 0.9874, 0.4208], ["Ge", 0.7703, 0.2597, 0.4262], ["Si", 0.4948, 0.477, 0.421], ["Ge", 0.7765, 0.7759, 0.4294], ["Si", 0.123, 0.3753, 0.3845], ["Ge", 0.3808, 0.127, 0.3826], ["Si", 0.1291, 0.8768, 0.3873], ["Ge", 0.3927, 0.6279, 0.3824], ["Si", 0.6248, 0.3634, 0.3806], ["Ge", 0.8918, 0.119, 0.3857], ["Si", 0.6306, 0.8745, 0.3817], ["Ge", 0.8855, 0.6271, 0.3853], ["Si", 0.0067, 0.249, 0.3414], ["Ge", 0.245, 0.0034, 0.342], ["Si", 0.0091, 0.7524, 0.3424], ["Ge", 0.2489, 0.5051, 0.3425], ["Si", 0.5027, 0.2463, 0.3389], ["Ge", 0.7531, 0.0061, 0.3415], ["Si", 0.5101, 0.7517, 0.3395], ["Ge", 0.7485, 0.5038, 0.3423], ["Si", 0.1223, 0.125, 0.298], ["Ge", 0.3778, 0.375, 0.298], ["Si", 0.1223, 0.625, 0.298], ["Ge", 0.3778, 0.875, 0.298], ["Si", 0.6223, 0.125, 0.298], ["Ge", 0.8778, 0.375, 0.298], ["Si", 0.6223, 0.625, 0.298], ["Ge", 0.8778, 0.875, 0.298], ["Si", 0.0027, 0.0, 0.2554], ["Ge", 0.2472, 0.25, 0.2554], ["Si", 0.0027, 0.5, 0.2554], ["Ge", 0.2472, 0.75, 0.2554], ["Si", 0.5027, 0.0, 0.2554], ["Ge", 0.7472, 0.25, 0.2554], ["Si", 0.5027, 0.5, 0.2554], ["Ge", 0.7472, 0.75, 0.2554], ["Si", 0.1223, 0.375, 0.2129], ["Ge", 0.3778, 0.125, 0.2129], ["Si", 0.1223, 0.875, 0.2129], ["Ge", 0.3778, 0.625, 0.2129], ["Si", 0.6223, 0.375, 0.2129], ["Ge", 0.8778, 0.125, 0.2129], ["Si", 0.6223, 0.875, 0.2129], ["Ge", 0.8778, 0.625, 0.2129], ["Si", 0.0027, 0.25, 0.1703], ["Ge", 0.2472, 0.0, 0.1703], ["Si", 0.0027, 0.75, 0.1703], ["Ge", 0.2472, 0.5, 0.1703], ["Si", 0.5027, 0.25, 0.1703], ["Ge", 0.7472, 0.0, 0.1703], ["Si", 0.5027, 0.75, 0.1703], ["Ge", 0.7472, 0.5, 0.1703], ["Si", 0.1223, 0.125, 0.1277], ["Ge", 0.3778, 0.375, 0.1277], ["Si", 0.1223, 0.625, 0.1277], ["Ge", 0.3778, 0.875, 0.1277], ["Si", 0.6223, 0.125, 0.1277], ["Ge", 0.8778, 0.375, 0.1277], ["Si", 0.6223, 0.625, 0.1277], ["Ge", 0.8778, 0.875, 0.1277], ["Si", 0.0055, 0.9996, 0.0836], ["Ge", 0.2533, 0.2459, 0.0864], ["Si", 0.0042, 0.5022, 0.0849], ["Ge", 0.2456, 0.7536, 0.0822], ["Si", 0.5076, 0.9981, 0.0839], ["Ge", 0.7505, 0.2455, 0.0839], ["Si", 0.4988, 0.5055, 0.0864], ["Ge", 0.7524, 0.7478, 0.0847], ["Si", 0.132, 0.378, 0.0462], ["Ge", 0.388, 0.1292, 0.0429], ["Si", 0.1298, 0.8864, 0.0375], ["Ge", 0.383, 0.6319, 0.0409], ["Si", 0.626, 0.3837, 0.0472], ["Ge", 0.8829, 0.1224, 0.0394], ["Si", 0.6335, 0.8758, 0.0415], ["Ge", 0.8905, 0.632, 0.0406], ["Si", 0.0399, 0.2324, 0.006], ["Ge", 0.2576, 0.0296, 0.9924], ["Si", 0.9888, 0.7794, 0.9964], ["Ge", 0.2649, 0.4889, 0.9982], ["Si", 0.4839, 0.2872, 0.006], ["Ge", 0.7696, 0.9822, 0.992], ["Si", 0.5404, 0.7256, 0.0018], ["Ge", 0.7482, 0.5046, 0.001], ["Al", 0.7559, 0.494, 0.6673], ["Al", 0.9849, 0.6544, 0.8394], ["Al", 0.4391, 0.1806, 0.7975], ["Al", 0.1154, 0.1156, 0.672], ["Al", 0.0042, 0.4208, 0.8584], ["O", 0.1832, 0.1007, 0.5491], ["O", 0.3707, 0.4324, 0.6228], ["O", 0.5144, 0.1281, 0.8969], ["O", 0.3733, 0.7756, 0.8198], ["Al", 0.2574, 0.5166, 0.6487], ["O", 0.3649, 0.8529, 0.6332], ["O", 0.5506, 0.2864, 0.8122], ["O", 0.8352, 0.0306, 0.6849], ["Al", 0.3628, 0.1117, 0.554], ["Al", 0.1204, 0.6264, 0.9221], ["O", 0.2853, 0.4754, 0.8405], ["O", 0.2381, 0.4594, 0.5139], ["O", 0.3601, 0.271, 0.5591], ["Al", 0.7518, 0.3393, 0.8795], ["Al", 0.0824, 0.3357, 0.6948], ["O", 0.301, 0.2765, 0.8073], ["O", 0.3386, 0.9459, 0.5578], ["Al", 0.2937, 0.7579, 0.5996], ["O", 0.4204, 0.1097, 0.6072], ["O", 0.7302, 0.4647, 0.8466], ["Al", 0.3631, 0.2497, 0.7132], ["O", 0.9998, 0.014, 0.8365], ["Al", 0.1206, 0.1681, 0.5029], ["O", 0.2114, 0.2293, 0.6936], ["Al", 0.6338, 0.4175, 0.803], ["O", 0.9713, 0.2689, 0.8262], ["Al", 0.241, 0.7835, 0.8505], ["Al", 0.0233, 0.2798, 0.9194], ["O", 0.579, 0.0721, 0.4487], ["Al", 0.5126, 0.7471, 0.91], ["O", 0.9105, 0.1644, 0.7441], ["O", 0.9365, 0.6502, 0.6019], ["O", 0.4748, 0.501, 0.5273], ["O", 0.6542, 0.6964, 0.8853], ["O", 0.1295, 0.4586, 0.6696], ["Al", 0.4877, 0.678, 0.7995], ["Al", 0.2402, 0.6228, 0.5147], ["Al", 0.8586, 0.3247, 0.5253], ["Al", 0.6023, 0.5379, 0.8749], ["O", 0.7383, 0.6748, 0.56], ["O", 0.4937, 0.7855, 0.9606], ["Al", 0.473, 0.9634, 0.6252], ["O", 0.9932, 0.2212, 0.6695], ["Al", 0.8234, 0.5449, 0.5682], ["O", 0.7497, 0.8175, 0.6327], ["O", 0.0311, 0.3796, 0.7451], ["Al", 0.8777, 0.7246, 0.6438], ["O", 0.2579, 0.7075, 0.4716], ["Al", 0.9254, 0.2911, 0.7749], ["O", 0.8685, 0.7685, 0.8357], ["Al", 0.4951, 0.9004, 0.8325], ["O", 0.0421, 0.5181, 0.4667], ["Al", 0.7201, 0.3041, 0.6008], ["O", 0.5366, 0.5442, 0.8229], ["Al", 0.4842, 0.5114, 0.7167], ["O", 0.0934, 0.7686, 0.8264], ["Al", 0.9319, 0.0158, 0.7288], ["Al", 0.5922, 0.1638, 0.4921], ["O", 0.1372, 0.1407, 0.9852], ["O", 0.3345, 0.6835, 0.5535], ["O", 0.6178, 0.3869, 0.904], ["O", 0.2258, 0.9271, 0.8719], ["Al", 0.0523, 0.5319, 0.7625], ["O", 0.5667, 0.3517, 0.5992], ["O", 0.5184, 0.3026, 0.4969], ["O", 0.4659, 0.5941, 0.901], ["O", 0.0612, 0.0569, 0.469], ["O", 0.2388, 0.6701, 0.8886], ["O", 0.7206, 0.0229, 0.9436], ["O", 0.3564, 0.5761, 0.6857], ["Al", 0.7035, 0.3359, 0.7347], ["Al", 0.4883, 0.9122, 0.5387], ["O", 0.4592, 0.2469, 0.6685], ["Al", 0.2691, 0.3048, 0.8611], ["Al", 0.3268, 0.5215, 0.8925], ["O", 0.5468, 0.2391, 0.9657], ["O", 0.0819, 0.0073, 0.7096], ["Al", 0.9164, 0.145, 0.8555], ["O", 0.0192, 0.2897, 0.5077], ["Al", 0.8811, 0.7483, 0.7235], ["O", 0.2148, 0.7795, 0.7105], ["O", 0.6774, 0.9458, 0.8593], ["O", 0.015, 0.1329, 0.8993], ["O", 0.2035, 0.6371, 0.619], ["O", 0.771, 0.4583, 0.614], ["O", 0.5814, 0.999, 0.665], ["Al", 0.5225, 0.4953, 0.6214], ["O", 0.1532, 0.0028, 0.6362], ["O", 0.9633, 0.6531, 0.754], ["O", 0.536, 0.6409, 0.5979], ["O", 0.7451, 0.8239, 0.7171], ["O", 0.4231, 0.1465, 0.7457], ["O", 0.3792, 0.4007, 0.4403], ["O", 0.7656, 0.1762, 0.8725], ["O", 0.2576, 0.1478, 0.8757], ["Al", 0.4873, 0.6494, 0.5445], ["O", 0.7956, 0.2335, 0.5621], ["O", 0.8313, 0.6235, 0.6818], ["O", 0.3172, 0.0142, 0.9441], ["O", 0.1448, 0.8228, 0.5832], ["Al", 0.0689, 0.4583, 0.5165], ["O", 0.0104, 0.5781, 0.8863], ["O", 0.5018, 0.0697, 0.525], ["O", 0.7799, 0.3476, 0.7809], ["O", 0.434, 0.0418, 0.8265], ["O", 0.2575, 0.2327, 0.4803], ["Al", 0.9767, 0.8734, 0.8113], ["O", 0.4391, 0.6385, 0.7509], ["Al", 0.1897, 0.9729, 0.5827], ["O", 0.9429, 0.4515, 0.5497], ["O", 0.9781, 0.8028, 0.6768], ["O", 0.3742, 0.3589, 0.8991], ["Al", 0.6034, 0.4406, 0.5017], ["O", 0.8841, 0.8698, 0.9804], ["O", 0.5898, 0.5201, 0.4551], ["Al", 0.1318, 0.0512, 0.8722], ["Al", 0.5913, 0.1581, 0.6753], ["Al", 0.3723, 0.028, 0.8912], ["Al", 0.2912, 0.6561, 0.7274], ["O", 0.4601, 0.8795, 0.8858], ["Al", 0.4268, 0.2781, 0.6117], ["Al", 0.6551, 0.7632, 0.592], ["O", 0.1266, 0.3512, 0.885], ["Al", 0.1215, 0.872, 0.6835], ["O", 0.8911, 0.8879, 0.4439], ["O", 0.9899, 0.3129, 0.9689], ["Al", 0.3056, 0.4302, 0.7877], ["O", 0.9326, 0.8909, 0.761], ["O", 0.377, 0.3767, 0.9904], ["O", 0.6356, 0.62, 0.991], ["O", 0.2248, 0.5198, 0.9446], ["O", 0.5317, 0.7771, 0.5184], ["O", 0.5976, 0.7911, 0.8095], ["Al", 0.7145, 0.7971, 0.848], ["O", 0.6764, 0.1912, 0.7183], ["O", 0.6072, 0.4542, 0.7481], ["O", 0.3972, 0.8967, 0.4419], ["O", 0.7412, 0.2284, 0.4798], ["O", 0.8082, 0.368, 0.6952], ["Al", 0.0806, 0.6747, 0.585], ["O", 0.5899, 0.5045, 0.6712], ["O", 0.0042, 0.5126, 0.8145], ["O", 0.0595, 0.7165, 0.9593], ["O", 0.8702, 0.3824, 0.4371], ["Al", 0.5028, 0.28, 0.916], ["Al", 0.7213, 0.918, 0.6765], ["Al", 0.3707, 0.3673, 0.5153], ["O", 0.7161, 0.2059, 0.6432], ["Al", 0.8304, 0.1978, 0.6848], ["O", 0.0973, 0.6173, 0.5365], ["O", 0.2115, 0.5509, 0.7619], ["O", 0.378, 0.3946, 0.7382], ["Al", 0.6628, 0.062, 0.8954], ["O", 0.7397, 0.4453, 0.5263], ["O", 0.901, 0.3593, 0.8955], ["O", 0.5678, 0.8981, 0.5864]]}, "structure_after_r2scan_melt": {"lattice_angstrom": [[11.106, 0.0, 0.0], [0.0, 11.106, 0.0], [0.0, 0.0, 32.608]], "sites_fractional": [["Si", 0.9392, 0.9995, 0.4362], ["Ge", 0.2956, 0.254, 0.432], ["Si", 0.9988, 0.4769, 0.426], ["Ge", 0.2796, 0.7731, 0.4236], ["Si", 0.4973, 0.9721, 0.42], ["Ge", 0.7658, 0.2827, 0.4338], ["Si", 0.4792, 0.4962, 0.4325], ["Ge", 0.7875, 0.7393, 0.432], ["Si", 0.1323, 0.36, 0.3863], ["Ge", 0.3992, 0.1261, 0.3827], ["Si", 0.1355, 0.8768, 0.3825], ["Ge", 0.3838, 0.6216, 0.3839], ["Si", 0.63, 0.3972, 0.3897], ["Ge", 0.8576, 0.1307, 0.3862], ["Si", 0.6357, 0.8525, 0.3858], ["Ge", 0.8994, 0.6188, 0.3813], ["Si", 0.0012, 0.2435, 0.3442], ["Ge", 0.2555, 0.0092, 0.3412], ["Si", 0.0085, 0.7558, 0.3407], ["Ge", 0.2437, 0.4959, 0.3419], ["Si", 0.5151, 0.2629, 0.3425], ["Ge", 0.7398, 0.9955, 0.3419], ["Si", 0.5061, 0.7486, 0.3403], ["Ge", 0.7485, 0.5086, 0.3418], ["Si", 0.1223, 0.125, 0.298], ["Ge", 0.3778, 0.375, 0.298], ["Si", 0.1223, 0.625, 0.298], ["Ge", 0.3778, 0.875, 0.298], ["Si", 0.6223, 0.125, 0.298], ["Ge", 0.8778, 0.375, 0.298], ["Si", 0.6223, 0.625, 0.298], ["Ge", 0.8778, 0.875, 0.298], ["Si", 0.0027, 0.0, 0.2554], ["Ge", 0.2472, 0.25, 0.2554], ["Si", 0.0027, 0.5, 0.2554], ["Ge", 0.2472, 0.75, 0.2554], ["Si", 0.5027, 0.0, 0.2554], ["Ge", 0.7472, 0.25, 0.2554], ["Si", 0.5027, 0.5, 0.2554], ["Ge", 0.7472, 0.75, 0.2554], ["Si", 0.1223, 0.375, 0.2129], ["Ge", 0.3778, 0.125, 0.2129], ["Si", 0.1223, 0.875, 0.2129], ["Ge", 0.3778, 0.625, 0.2129], ["Si", 0.6223, 0.375, 0.2129], ["Ge", 0.8778, 0.125, 0.2129], ["Si", 0.6223, 0.875, 0.2129], ["Ge", 0.8778, 0.625, 0.2129], ["Si", 0.0027, 0.25, 0.1703], ["Ge", 0.2472, 0.0, 0.1703], ["Si", 0.0027, 0.75, 0.1703], ["Ge", 0.2472, 0.5, 0.1703], ["Si", 0.5027, 0.25, 0.1703], ["Ge", 0.7472, 0.0, 0.1703], ["Si", 0.5027, 0.75, 0.1703], ["Ge", 0.7472, 0.5, 0.1703], ["Si", 0.1223, 0.125, 0.1277], ["Ge", 0.3778, 0.375, 0.1277], ["Si", 0.1223, 0.625, 0.1277], ["Ge", 0.3778, 0.875, 0.1277], ["Si", 0.6223, 0.125, 0.1277], ["Ge", 0.8778, 0.375, 0.1277], ["Si", 0.6223, 0.625, 0.1277], ["Ge", 0.8778, 0.875, 0.1277], ["Si", 1.0, 0.0053, 0.0837], ["Ge", 0.2531, 0.2419, 0.0862], ["Si", 0.9998, 0.4995, 0.0842], ["Ge", 0.2468, 0.7549, 0.0829], ["Si", 0.5084, 0.9971, 0.0832], ["Ge", 0.7495, 0.2437, 0.0827], ["Si", 0.5014, 0.5054, 0.0844], ["Ge", 0.7517, 0.7408, 0.0833], ["Si", 0.1217, 0.3688, 0.0462], ["Ge", 0.3712, 0.1083, 0.0419], ["Si", 0.1246, 0.8886, 0.0425], ["Ge", 0.3765, 0.6292, 0.0395], ["Si", 0.6242, 0.374, 0.042], ["Ge", 0.8803, 0.1249, 0.0342], ["Si", 0.6243, 0.8642, 0.0401], ["Ge", 0.8814, 0.6231, 0.0375], ["Si", 0.0239, 0.2504, 0.9955], ["Ge", 0.2275, 0.0222, 0.9868], ["Si", 0.0003, 0.773, 0.9989], ["Ge", 0.2678, 0.4706, 0.0048], ["Si", 0.4798, 0.2627, 0.0066], ["Ge", 0.7709, 0.9634, 0.9942], ["Si", 0.5192, 0.7284, 0.9949], ["Ge", 0.7283, 0.5111, 0.9927], ["Al", 0.5213, 0.2437, 0.695], ["Al", 0.9487, 0.6904, 0.8723], ["Al", 0.9642, 0.5361, 0.7894], ["Al", 0.0019, 0.0381, 0.699], ["Al", 0.1965, 0.3759, 0.8225], ["O", 0.1471, 0.9595, 0.524], ["O", 0.8643, 0.7278, 0.6691], ["O", 0.2327, 0.49, 0.9498], ["O", 0.2323, 0.716, 0.8079], ["Al", 0.2597, 0.8932, 0.6723], ["O", 0.935, 0.9589, 0.5459], ["O", 0.6752, 0.7211, 0.8046], ["O", 0.6447, 0.8991, 0.6599], ["Al", 0.7559, 0.55, 0.5171], ["Al", 0.8318, 0.7418, 0.782], ["O", 0.227, 0.0315, 0.8824], ["O", 0.9583, 0.5934, 0.6055], ["O", 0.4036, 0.4007, 0.5334], ["Al", 0.318, 0.4184, 0.9084], ["Al", 0.3663, 0.1376, 0.6205], ["O", 0.0235, 0.1098, 0.9024], ["O", 0.4141, 0.953, 0.5215], ["Al", 0.6357, 0.7045, 0.5963], ["O", 0.2915, 0.3394, 0.7789], ["O", 0.5349, 0.9109, 0.7535], ["Al", 0.3726, 0.0133, 0.8584], ["O", 0.2107, 0.1813, 0.6368], ["Al", 0.5139, 0.5317, 0.5264], ["O", 0.2929, 0.8106, 0.7184], ["Al", 0.568, 0.5497, 0.6833], ["O", 0.7085, 0.0805, 0.7726], ["Al", 0.1745, 0.1758, 0.8954], ["Al", 0.8389, 0.1754, 0.7633], ["O", 0.5487, 0.1858, 0.5246], ["Al", 0.4458, 0.7537, 0.9013], ["O", 0.3731, 0.9867, 0.6471], ["O", 0.4021, 0.6029, 0.5667], ["O", 0.0768, 0.5622, 0.4565], ["O", 0.892, 0.8562, 0.9805], ["O", 0.2467, 0.404, 0.6062], ["Al", 0.6212, 0.9874, 0.9023], ["Al", 0.2817, 0.8785, 0.5179], ["Al", 0.6789, 0.2779, 0.507], ["Al", 0.6627, 0.7244, 0.8602], ["O", 0.7774, 0.6472, 0.4754], ["O", 0.4539, 0.7771, 0.955], ["Al", 0.5221, 0.9401, 0.6297], ["O", 0.5263, 0.0904, 0.6039], ["Al", 0.8, 0.9376, 0.5719], ["O", 0.5111, 0.8127, 0.5957], ["O", 0.9076, 0.4464, 0.6816], ["Al", 0.9409, 0.3124, 0.6573], ["O", 0.16, 0.5268, 0.538], ["Al", 0.1798, 0.2039, 0.6904], ["O", 0.7941, 0.2939, 0.7382], ["Al", 0.7982, 0.3449, 0.8391], ["O", 0.3813, 0.8936, 0.4362], ["Al", 0.9182, 0.3082, 0.5597], ["O", 0.2999, 0.2539, 0.9138], ["Al", 0.2156, 0.4462, 0.7446], ["O", 0.9064, 0.3237, 0.8798], ["Al", 0.1967, 0.7507, 0.7579], ["Al", 0.6551, 0.1261, 0.5728], ["O", 0.0064, 0.5629, 0.9047], ["O", 0.6416, 0.6159, 0.5492], ["O", 0.1231, 0.2562, 0.8497], ["O", 0.9473, 0.6672, 0.8196], ["Al", 0.8608, 0.5927, 0.699], ["O", 0.3975, 0.5265, 0.6717], ["O", 0.7689, 0.2419, 0.5511], ["O", 0.023, 0.0295, 0.8316], ["O", 0.0696, 0.9589, 0.4171], ["O", 0.4818, 0.0796, 0.8939], ["O", 0.6664, 0.3875, 0.8605], ["O", 0.2426, 0.1368, 0.7324], ["Al", 0.9154, 0.736, 0.6185], ["Al", 0.1351, 0.6419, 0.497], ["O", 0.2368, 0.6011, 0.7314], ["Al", 0.912, 0.4268, 0.9198], ["Al", 0.1488, 0.6145, 0.9283], ["O", 0.5294, 0.2017, 0.965], ["O", 0.2461, 0.7912, 0.5623], ["Al", 0.7654, 0.0174, 0.8179], ["O", 0.3095, 0.1971, 0.5704], ["Al", 0.6086, 0.4757, 0.8981], ["O", 0.5772, 0.8418, 0.8852], ["O", 0.718, 0.0338, 0.8653], ["O", 0.6925, 0.9921, 0.9496], ["O", 0.8935, 0.464, 0.5375], ["O", 0.4136, 0.2607, 0.6551], ["O", 0.508, 0.6685, 0.7189], ["Al", 0.1569, 0.2612, 0.5924], ["O", 0.0237, 0.8402, 0.6082], ["O", 0.9184, 0.6262, 0.7475], ["O", 0.0194, 0.1976, 0.6842], ["O", 0.0704, 0.8444, 0.7595], ["O", 0.2544, 0.4563, 0.8632], ["O", 0.3987, 0.3769, 0.4388], ["O", 0.9602, 0.0742, 0.7516], ["O", 0.0753, 0.8077, 0.8763], ["Al", 0.5467, 0.0169, 0.5085], ["O", 0.8608, 0.4383, 0.8055], ["O", 0.5873, 0.3806, 0.6901], ["O", 0.1306, 0.1639, 0.9797], ["O", 0.0475, 0.2103, 0.5473], ["Al", 0.3838, 0.242, 0.5257], ["O", 0.554, 0.6237, 0.8855], ["O", 0.6481, 0.4305, 0.5095], ["O", 0.3587, 0.1002, 0.815], ["O", 0.6191, 0.1151, 0.6912], ["O", 0.2935, 0.2054, 0.483], ["Al", 0.999, 0.9535, 0.7848], ["O", 0.7927, 0.2567, 0.6567], ["Al", 0.7709, 0.8518, 0.6867], ["O", 0.9656, 0.0876, 0.4736], ["O", 0.7429, 0.7922, 0.7358], ["O", 0.477, 0.3898, 0.9117], ["Al", 0.5798, 0.0555, 0.7424], ["O", 0.2744, 0.6784, 0.9016], ["O", 0.487, 0.5734, 0.4747], ["Al", 0.5926, 0.767, 0.7533], ["Al", 0.3211, 0.3985, 0.6556], ["Al", 0.0785, 0.9718, 0.8776], ["Al", 0.7502, 0.1008, 0.6599], ["O", 0.8518, 0.1929, 0.8191], ["Al", 0.2978, 0.4844, 0.5627], ["Al", 0.0297, 0.0674, 0.5212], ["O", 0.8558, 0.8943, 0.8007], ["Al", 0.3505, 0.6682, 0.6974], ["O", 0.8643, 0.8756, 0.4466], ["O", 0.9738, 0.3478, 0.9616], ["Al", 0.337, 0.1826, 0.7707], ["O", 0.2134, 0.3662, 0.6963], ["O", 0.376, 0.3591, 0.994], ["O", 0.614, 0.62, 0.983], ["O", 0.7545, 0.4722, 0.9373], ["O", 0.7785, 0.7898, 0.5917], ["O", 0.3155, 0.7472, 0.6464], ["Al", 0.2328, 0.7595, 0.8567], ["O", 0.3616, 0.8542, 0.8651], ["O", 0.6133, 0.6105, 0.6363], ["O", 0.5735, 0.0291, 0.4574], ["O", 0.7662, 0.059, 0.6066], ["O", 0.1274, 0.9711, 0.6788], ["Al", 0.07, 0.8489, 0.5585], ["O", 0.03, 0.7091, 0.5302], ["O", 0.1057, 0.46, 0.7852], ["O", 0.0878, 0.7053, 0.9679], ["O", 0.8923, 0.3924, 0.4443], ["Al", 0.4595, 0.2229, 0.9184], ["Al", 0.363, 0.7384, 0.5948], ["Al", 0.0089, 0.5643, 0.5587], ["O", 0.7156, 0.5406, 0.7063], ["Al", 0.7498, 0.3838, 0.6985], ["O", 0.2408, 0.7545, 0.4786], ["O", 0.8017, 0.7193, 0.8833], ["O", 0.4787, 0.1854, 0.7437], ["Al", 0.9764, 0.1874, 0.8556], ["O", 0.6748, 0.9953, 0.5396], ["O", 0.8521, 0.992, 0.6834], ["O", 0.0032, 0.3259, 0.6065]]}, "structure_after_r2scan": {"lattice_angstrom": [[11.106, 0.0, 0.0], [0.0, 11.106, 0.0], [0.0, 0.0, 32.608]], "sites_fractional": [["Si", 0.9353, 0.0005, 0.4361], ["Ge", 0.2896, 0.2579, 0.4305], ["Si", 0.9926, 0.4788, 0.4258], ["Ge", 0.2782, 0.774, 0.4238], ["Si", 0.4951, 0.9709, 0.4204], ["Ge", 0.7636, 0.2833, 0.4329], ["Si", 0.4764, 0.4967, 0.4314], ["Ge", 0.782, 0.7448, 0.4317], ["Si", 0.1266, 0.3591, 0.3878], ["Ge", 0.3941, 0.1238, 0.3823], ["Si", 0.1325, 0.8758, 0.3828], ["Ge", 0.3787, 0.6204, 0.3834], ["Si", 0.6255, 0.3927, 0.389], ["Ge", 0.8576, 0.1321, 0.3862], ["Si", 0.6297, 0.8515, 0.3848], ["Ge", 0.8934, 0.6212, 0.3825], ["Si", 0.0002, 0.243, 0.3431], ["Ge", 0.2526, 0.006, 0.3405], ["Si", 0.0079, 0.7526, 0.3404], ["Ge", 0.2416, 0.4945, 0.3426], ["Si", 0.5124, 0.2597, 0.3423], ["Ge", 0.7412, 0.996, 0.3421], ["Si", 0.5022, 0.7447, 0.3403], ["Ge", 0.7486, 0.5056, 0.3418], ["Si", 0.1223, 0.125, 0.298], ["Ge", 0.3778, 0.375, 0.298], ["Si", 0.1223, 0.625, 0.298], ["Ge", 0.3778, 0.875, 0.298], ["Si", 0.6223, 0.125, 0.298], ["Ge", 0.8778, 0.375, 0.298], ["Si", 0.6223, 0.625, 0.298], ["Ge", 0.8778, 0.875, 0.298], ["Si", 0.0027, 0.0, 0.2554], ["Ge", 0.2472, 0.25, 0.2554], ["Si", 0.0027, 0.5, 0.2554], ["Ge", 0.2472, 0.75, 0.2554], ["Si", 0.5027, 0.0, 0.2554], ["Ge", 0.7472, 0.25, 0.2554], ["Si", 0.5027, 0.5, 0.2554], ["Ge", 0.7472, 0.75, 0.2554], ["Si", 0.1223, 0.375, 0.2129], ["Ge", 0.3778, 0.125, 0.2129], ["Si", 0.1223, 0.875, 0.2129], ["Ge", 0.3778, 0.625, 0.2129], ["Si", 0.6223, 0.375, 0.2129], ["Ge", 0.8778, 0.125, 0.2129], ["Si", 0.6223, 0.875, 0.2129], ["Ge", 0.8778, 0.625, 0.2129], ["Si", 0.0027, 0.25, 0.1703], ["Ge", 0.2472, 0.0, 0.1703], ["Si", 0.0027, 0.75, 0.1703], ["Ge", 0.2472, 0.5, 0.1703], ["Si", 0.5027, 0.25, 0.1703], ["Ge", 0.7472, 0.0, 0.1703], ["Si", 0.5027, 0.75, 0.1703], ["Ge", 0.7472, 0.5, 0.1703], ["Si", 0.1223, 0.125, 0.1277], ["Ge", 0.3778, 0.375, 0.1277], ["Si", 0.1223, 0.625, 0.1277], ["Ge", 0.3778, 0.875, 0.1277], ["Si", 0.6223, 0.125, 0.1277], ["Ge", 0.8778, 0.375, 0.1277], ["Si", 0.6223, 0.625, 0.1277], ["Ge", 0.8778, 0.875, 0.1277], ["Si", 0.9931, 0.0119, 0.0842], ["Ge", 0.2445, 0.2499, 0.0865], ["Si", 0.9977, 0.5044, 0.0842], ["Ge", 0.2457, 0.7534, 0.0839], ["Si", 0.5068, 0.9935, 0.0841], ["Ge", 0.7485, 0.249, 0.0823], ["Si", 0.5006, 0.5049, 0.0843], ["Ge", 0.7474, 0.745, 0.0833], ["Si", 0.1165, 0.3737, 0.045], ["Ge", 0.3851, 0.1278, 0.0446], ["Si", 0.1109, 0.8808, 0.0442], ["Ge", 0.3785, 0.6328, 0.04], ["Si", 0.6241, 0.3811, 0.0415], ["Ge", 0.874, 0.1286, 0.034], ["Si", 0.6218, 0.8649, 0.039], ["Ge", 0.8803, 0.6268, 0.0366], ["Si", 0.0178, 0.2544, 0.9966], ["Ge", 0.2131, 0.0432, 0.0099], ["Si", 0.9899, 0.7743, 0.9973], ["Ge", 0.2641, 0.4764, 0.0046], ["Si", 0.4818, 0.2747, 0.004], ["Ge", 0.7652, 0.9652, 0.9944], ["Si", 0.5161, 0.7293, 0.9939], ["Ge", 0.7267, 0.5175, 0.9922], ["Al", 0.5123, 0.2455, 0.6943], ["Al", 0.9422, 0.6953, 0.8721], ["Al", 0.9558, 0.5407, 0.7884], ["Al", 0.9909, 0.0428, 0.6977], ["Al", 0.1864, 0.3831, 0.8223], ["O", 0.1396, 0.9623, 0.5227], ["O", 0.8543, 0.7334, 0.6691], ["O", 0.2266, 0.4936, 0.9493], ["O", 0.2264, 0.7174, 0.8071], ["Al", 0.2503, 0.8959, 0.6726], ["O", 0.9317, 0.9639, 0.5481], ["O", 0.6653, 0.7291, 0.8044], ["O", 0.6338, 0.9028, 0.659], ["Al", 0.748, 0.551, 0.5159], ["Al", 0.8225, 0.7462, 0.7813], ["O", 0.2268, 0.028, 0.8843], ["O", 0.9491, 0.5946, 0.6051], ["O", 0.3973, 0.4026, 0.534], ["Al", 0.3126, 0.4177, 0.9085], ["Al", 0.3561, 0.141, 0.62], ["O", 0.0281, 0.1126, 0.9018], ["O", 0.4079, 0.9573, 0.521], ["Al", 0.6276, 0.7078, 0.5951], ["O", 0.284, 0.3455, 0.7799], ["O", 0.5231, 0.9175, 0.7548], ["Al", 0.3685, 0.0132, 0.8577], ["O", 0.1986, 0.181, 0.6359], ["Al", 0.5068, 0.5309, 0.5264], ["O", 0.2868, 0.8163, 0.7183], ["Al", 0.5612, 0.5537, 0.6827], ["O", 0.7022, 0.0808, 0.7726], ["Al", 0.1767, 0.1772, 0.8914], ["Al", 0.8315, 0.1763, 0.7627], ["O", 0.5408, 0.1885, 0.5239], ["Al", 0.4429, 0.754, 0.9003], ["O", 0.3623, 0.9904, 0.6456], ["O", 0.3903, 0.6063, 0.5657], ["O", 0.0698, 0.5613, 0.4573], ["O", 0.8893, 0.8649, 0.978], ["O", 0.2376, 0.4056, 0.6056], ["Al", 0.6216, 0.9895, 0.9022], ["Al", 0.2759, 0.8827, 0.517], ["Al", 0.6712, 0.2797, 0.505], ["Al", 0.6591, 0.7298, 0.8605], ["O", 0.772, 0.6536, 0.4761], ["O", 0.4469, 0.7779, 0.9543], ["Al", 0.5119, 0.9443, 0.6291], ["O", 0.5187, 0.0954, 0.6038], ["Al", 0.7932, 0.9417, 0.5712], ["O", 0.4999, 0.8152, 0.5954], ["O", 0.8965, 0.4506, 0.6822], ["Al", 0.9324, 0.3165, 0.6567], ["O", 0.1514, 0.5298, 0.5376], ["Al", 0.1705, 0.2056, 0.6894], ["O", 0.7797, 0.2927, 0.7372], ["Al", 0.795, 0.3452, 0.8383], ["O", 0.3824, 0.8901, 0.4375], ["Al", 0.909, 0.3117, 0.5591], ["O", 0.2963, 0.2543, 0.9138], ["Al", 0.2093, 0.4506, 0.7439], ["O", 0.9001, 0.3222, 0.8797], ["Al", 0.1928, 0.753, 0.7571], ["Al", 0.6497, 0.1301, 0.573], ["O", 0.0006, 0.5663, 0.9043], ["O", 0.6331, 0.6201, 0.5483], ["O", 0.1187, 0.2555, 0.8472], ["O", 0.9329, 0.6696, 0.8197], ["Al", 0.8504, 0.5979, 0.6988], ["O", 0.3919, 0.5291, 0.6712], ["O", 0.7611, 0.2427, 0.5498], ["O", 0.0224, 0.0314, 0.8314], ["O", 0.0644, 0.956, 0.4173], ["O", 0.4821, 0.0814, 0.8925], ["O", 0.6644, 0.3887, 0.8603], ["O", 0.2262, 0.1452, 0.7334], ["Al", 0.9079, 0.7375, 0.6184], ["Al", 0.1301, 0.6441, 0.4969], ["O", 0.2316, 0.6037, 0.7309], ["Al", 0.9077, 0.4281, 0.9199], ["Al", 0.1441, 0.6191, 0.9278], ["O", 0.5279, 0.2089, 0.9634], ["O", 0.2392, 0.802, 0.5626], ["Al", 0.7628, 0.0215, 0.8179], ["O", 0.2993, 0.1962, 0.5697], ["Al", 0.6036, 0.4774, 0.897], ["O", 0.5755, 0.846, 0.8856], ["O", 0.7238, 0.0355, 0.8667], ["O", 0.6838, 0.9977, 0.9509], ["O", 0.8852, 0.4671, 0.5371], ["O", 0.4012, 0.2627, 0.6555], ["O", 0.4999, 0.6744, 0.719], ["Al", 0.1481, 0.2587, 0.5914], ["O", 0.02, 0.8372, 0.6083], ["O", 0.9055, 0.6331, 0.7476], ["O", 0.01, 0.2015, 0.6841], ["O", 0.0659, 0.8448, 0.7596], ["O", 0.2453, 0.4567, 0.8638], ["O", 0.3917, 0.3803, 0.4387], ["O", 0.9519, 0.0749, 0.7507], ["O", 0.0725, 0.8102, 0.8763], ["Al", 0.5415, 0.0194, 0.509], ["O", 0.8589, 0.434, 0.8033], ["O", 0.5802, 0.3833, 0.6887], ["O", 0.125, 0.1548, 0.9836], ["O", 0.0399, 0.2137, 0.5462], ["Al", 0.3771, 0.2444, 0.5251], ["O", 0.5487, 0.6246, 0.8844], ["O", 0.6402, 0.4313, 0.5102], ["O", 0.3521, 0.1052, 0.8158], ["O", 0.6114, 0.1187, 0.6909], ["O", 0.2912, 0.2078, 0.482], ["Al", 0.9941, 0.956, 0.7847], ["O", 0.7828, 0.2608, 0.6557], ["Al", 0.76, 0.8548, 0.6857], ["O", 0.9608, 0.0895, 0.4736], ["O", 0.7346, 0.798, 0.735], ["O", 0.4724, 0.3913, 0.9105], ["Al", 0.5705, 0.0589, 0.7426], ["O", 0.2707, 0.679, 0.9009], ["O", 0.4842, 0.5725, 0.4737], ["Al", 0.5836, 0.7745, 0.7532], ["Al", 0.3124, 0.4016, 0.6552], ["Al", 0.0761, 0.9719, 0.8775], ["Al", 0.7421, 0.1042, 0.6593], ["O", 0.8472, 0.1893, 0.8186], ["Al", 0.2874, 0.4864, 0.5623], ["Al", 0.0225, 0.0696, 0.5214], ["O", 0.8505, 0.8982, 0.8009], ["Al", 0.3459, 0.6732, 0.6963], ["O", 0.8569, 0.8816, 0.4479], ["O", 0.973, 0.3453, 0.961], ["Al", 0.3282, 0.1867, 0.7707], ["O", 0.2056, 0.3695, 0.6956], ["O", 0.3746, 0.3669, 0.9915], ["O", 0.6112, 0.6244, 0.9801], ["O", 0.7515, 0.4721, 0.9374], ["O", 0.7703, 0.7938, 0.591], ["O", 0.3035, 0.7518, 0.6463], ["Al", 0.2296, 0.7602, 0.8562], ["O", 0.3602, 0.8526, 0.8636], ["O", 0.6071, 0.6159, 0.636], ["O", 0.5709, 0.0299, 0.4574], ["O", 0.7582, 0.0631, 0.6067], ["O", 0.1189, 0.9772, 0.6794], ["Al", 0.0659, 0.8515, 0.5584], ["O", 0.0221, 0.7125, 0.5297], ["O", 0.0979, 0.4662, 0.7846], ["O", 0.0829, 0.7106, 0.9663], ["O", 0.8859, 0.3947, 0.4451], ["Al", 0.4574, 0.2248, 0.9164], ["Al", 0.3543, 0.7424, 0.5944], ["Al", 0.0001, 0.5705, 0.5575], ["O", 0.7069, 0.5444, 0.7078], ["Al", 0.7405, 0.3854, 0.6979], ["O", 0.2357, 0.7551, 0.4794], ["O", 0.7962, 0.7211, 0.8848], ["O", 0.4687, 0.1866, 0.7434], ["Al", 0.9716, 0.1863, 0.8554], ["O", 0.6684, 0.9971, 0.5406], ["O", 0.8433, 0.9965, 0.6824], ["O", 0.993, 0.3262, 0.6064]]}, "definitions": "The barrier for holes is the channel's valence edge less the insulator's, and that for electrons is the insulator's conduction edge less the channel's. By our own rule, the glass's valence edge passes over one filled level for every 20 anions, which in oxides usually puts it 0.2 to 0.7 eV under the highest, and with nitrogen can put it further. Its conduction edge passes over up to as many empty levels that are spread over fewer than ten atoms.", "run_times": ["r²SCAN and HSE06 on the channel's crystal in our DFT code (8 atoms): 40 s on 16 vCPUs (AMD EPYC).", "melt, quench and vibrations of the glass with PET-MAD, 6 runs (125 atoms): 1,840 to 2,189 s each on 4 vCPUs (Intel Xeon).", "r²SCAN relaxation of the glass in our DFT code, 6 runs (125 atoms): 111 to 282 s each on 16 vCPUs (AMD EPYC, Intel Xeon).", "levels of the glass in our DFT code, once with HSE06 and twice with dielectric-dependent PBE0, 6 runs (125 atoms): 141 to 354 s each on 16 vCPUs (AMD EPYC, Intel Xeon).", "melt and quench of the insulator on the channel with PET-MAD, 4 runs (249 atoms): 614 to 1,401 s each on 16 vCPUs (AMD EPYC, Intel Xeon).", "r²SCAN dynamics of the stack in our DFT code, 156 runs (249 atoms): 483 to 3,133 s each on 16 vCPUs (AMD EPYC, Intel Xeon).", "r²SCAN relaxation of the stack in our DFT code, 8 runs (249 atoms): 119 to 516 s each on 16 vCPUs (AMD EPYC, Intel Xeon)."]}